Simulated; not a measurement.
{"formula": "NaCo5S8", "space_group": "C2/m", "property": "effective masses", "method": {"name": "r²SCAN without spin–orbit coupling or phonons, as the bare bands' conductivity masses, averaged over each edge's carriers at 300 K", "program": "The DFT code and BoltzTraP2 26.3.1", "known_error": "We have no test on the edges of a gap that may lie between d levels, whose masses depend strongly on the functional."}, "notes": ["A carrier's mass is the harmonic mean over directions.", "The distance to the next band is the least at one k-point, among the states within 0.1 eV of the edge.", "Coordinates of k are in the reciprocal axes of the conventional cell."], "caution": "Some of these results are doubtful; see the notes after them.", "structure": {"cell": {"a": 17.304, "b": 3.316, "c": 8.099, "beta": 108.1}, "sites": [["Na", "2a", 0, 0, 0], ["Co", "2d", 0, 0.5, 0.5], ["Co", "4i", 0.157, 0, 0.4639], ["Co", "4i", 0.2028, 0, 0.8244], ["S", "4i", 0.0793, 0, 0.6296], ["S", "4i", 0.2618, 0, 0.3487], ["S", "4i", 0.3253, 0, 0.0199], ["S", "4i", 0.4212, 0, 0.6828]], "relaxed_in": "r²SCAN", "starting_structure": "a calculated one from the Alexandria database"}, "values": {"electron_mass_mₑ": 1.4, "electron_masses_by_direction_mₑ": {"along b": 0.72, "along c": 2.2, "normal to the bc plane": 2.9}, "electron_density_of_states_mass_mₑ": 3.2, "effective_density_of_conduction_states_at_300_K_per_cm3": 1.4e+20, "conduction_bottom_at": "near k = (0.02, 0.21, −0.49)", "distance_to_the_next_conduction_band_eV": 0.07, "hole_mass_mₑ": 1.2, "hole_masses_by_direction_mₑ": {"at 13° from [10−1]": 0.54, "along b": 2.2, "at 29° from [101]": 5.9}, "hole_density_of_states_mass_mₑ": 2.9, "effective_density_of_valence_states_at_300_K_per_cm3": 1.2e+20, "valence_top_at": "near k = (0.67, 0, 0.23)", "distance_to_the_next_valence_band_eV": 0.14}, "ground_state": {"method": "r²SCAN", "program": "dft", "energy_above_hull_meV_per_atom": 40, "magnetic_order": "none"}, "notes_on_the_results": {"notes": ["HSE06 puts the valence top at Γ, so the holes' masses may differ from these.", "The gap of these bands, 0.52 eV, is well under HSE06's with spin–orbit coupling, 1.13, but HSE06 can overstate the gaps of such compounds, so either may be the nearer.", "The remaining notes are on the crystal's structure and ground state.", "At its size, the gap in r²SCAN is typically 20 to 40% too narrow, by our tests, and can be under half the real one."]}, "run_times": {"this_property": ["r²SCAN single point with band energies, 5 runs (14 atoms, 120 k-points): from 10 s (bands at 249 k-points) to 37 s (bands at 320 k-points) on 16 vCPUs, summing to 95 s.", "r²SCAN single point with band energies (14 atoms, 120 k-points, bands at 2 k-points): 17 s on 4 vCPUs (Intel Xeon).", "BoltzTraP2, band interpolation and Boltzmann transport (14 atoms, 8 bands, 578 irreducible k-points): 13 s on 4 vCPUs (AMD EPYC).", "Together these used 27 vCPU-minutes."]}}